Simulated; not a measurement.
{"formula": "Sc2Hf6Zr", "space_group": "C2/m", "property": "optical response and colour of a metal", "method": {"name": "r²SCAN", "program": "dft", "known_error": "In our tests on 21 metals, its reflectance near 633 nm missed the measured one by 4 percentage points in the median, but by 19 to 28 in copper, TiN and AuAl₂, and in an earlier test by 38 in VN."}, "notes": ["The spectrum is that of independent particles, without local fields or spin–orbit coupling. The free electrons' damping isn't calculated, but taken as 0.1 eV. The transitions between bands are smeared by 0.1 eV, and their lifetimes, which would smooth peaks and dips, are left out.", "A reflectance is a flat surface's at normal incidence, and the colour is that of its mirror reflection in daylight. They and ε are means over polarisations. The film is free-standing and has that mean ε, and the sunlight is AM1.5G. The sphere is far smaller than the wavelength, and a value for a range is a mean over photon energy.", "The lowest plasmon is taken as the first energy at which ε₁ rises through zero with an ε₂ under 2, or under 5 if that zero is sharp. The strongest peak of energy loss can lie far higher. Over 8 eV ε₁ often grazes zero, so the plasmon can be many eV wide, and another zero could have counted. Its energy hasn't been tested against measurement."], "structure": {"cell": {"a": 15.4, "b": 3.207, "c": 10.666, "beta": 128.52}, "sites": [["Sc", "4i", 0.2941, 0, 0.921], ["Hf", "4i", 0.033, 0, 0.7358], ["Hf", "4i", 0.3301, 0, 0.6614], ["Hf", "4i", 0.3715, 0, 0.4108], ["Zr", "2a", 0, 0, 0]], "relaxed_in": "r²SCAN", "starting_structure": "a calculated one from the Alexandria database"}, "values": {"unscreened_plasma_energy_of_free_electrons_eV": 2.92, "least_unscreened_plasma_energy_over_polarisations_eV": 2.6, "polarisation_of_plasmon_and_onset": "in the direction in which the crystal conducts best", "lowest_plasmon_eV": 15.85, "interband_onset_eV": null, "reflectance_percent": {"450 nm": 51, "550 nm": 54, "633 nm": 56, "650 nm": 56}, "permittivity_at_633_nm": {"ε1": -1.5, "ε2": 19}, "interband_ε2": {"0.5 eV": 74, "0.75 eV": 48, "1 eV": 40, "1.25 eV": 31, "1.5 eV": 26, "2 eV": 19, "3 eV": 14, "5 eV": 7.1}, "plasmonic_quality_−ε1/ε2_at_633_nm": 0.08, "colour_CIELAB": {"L*": 78, "a*": 0, "b*": 3, "C*": 3}, "sunlight_absorbed_by_an_opaque_piece_percent": 41, "daylight_through_a_10_nm_film_percent": 24, "width_of_hyperbolic_range_eV": 0.0, "absorption_of_a_small_sphere_in_water_um2_per_um3": {"400 to 700 nm": 16, "700 to 1350 nm": 5.1}, "mean_interband_ε2_from_800_to_2500_nm": 41}, "ground_state": {"method": "r²SCAN", "program": "dft", "energy_above_hull_meV_per_atom": 40, "magnetic_order": "none"}, "notes_on_the_results": {"notes": ["The free electrons' plasma energy is 2.92 eV (3.4 along b, 2.7 at 17° from c and 2.6 at 56° from a). The plasmon is given for light polarised in the direction in which the crystal conducts best. That polarisation's ε₁ first rises through zero at 1.15 eV, but with an ε₂ of 27 that is too damped to count as a plasmon. The lowest zero that is sharp, or has little loss, is the plasmon at 15.85 eV.", "For light polarised in the direction in which the crystal conducts best, the ε₂ of the transitions between bands is already over 1 at 0.3 eV, the lowest energy that is looked at, so no onset is given. A clear window, in which it stays under 1 just above the plasmon, is looked for only where the plasmon lies under 5 eV.", "At 633 nm, by axis, ε is −7.3 + 18i along a, −0.90 + 20i perpendicular to the ab plane and 3.6 + 20i along b. Depending on the polarisation, the reflectance runs from 51 to 61%, a contrast of 10 points.", "The absorption of a small sphere of it in water has no strong, clear peak between 0.5 and 5 eV, but rises to 75 μm² per μm³ by 5 eV. The sphere's plasmon needs ε₁ near −3.5 and a small ε₂.", "From 1.16 eV to 2.23 eV, ε₁ is negative for one polarisation and positive for another, and that is the widest of several such stretches. But to count as hyperbolic it has to be larger in size than ε₂ in both, and no such range is 0.05 eV wide. Within that stretch it comes nearest at 2.00 eV, where ε is −6.8 + 18i along a and 3.7 + 21i along b."]}, "run_times": {"this_property": ["r²SCAN single point with independent-particle optics (9 atoms, 300 k-points, 201 bands, k·p interpolation between the k-points): 7.2 min on 4 vCPUs (Intel Xeon)."]}}